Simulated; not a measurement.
{"title": "A matched pair for the selective deposition of W: WF₆, with AcOH as the inhibitor, on W(110) and on SiO₂", "precursor": "WF₆ [tungsten hexafluoride]", "inhibitor": "AcOH [acetic acid]", "co-reactant": "H₂ [hydrogen]", "series": ["Selective deposition: each precursor, after AcOH [acetic acid], on two surfaces. The first is bare W(110), and the second is amorphous SiO₂ with 4.1 OH per nm²", "Selective deposition: WF₆ [tungsten hexafluoride], after each inhibitor, on two surfaces. The first is bare W(110), and the second is amorphous SiO₂ with 4.1 OH per nm²"], "method": "Plane-wave PAW DFT, on periodic slabs. Learned potentials quenched any glass and proposed the poses and paths, and r²SCAN+rVV10 refined the lowest, so it gives the structures, bond lengths and charges. The other functionals' energies are single points on those structures, with hybrids only where the slab has a gap. A lower pose or path may exist, and only a few sorts of first reaction were searched. On a layer those were up to three sorts at what is left of the surface, and one attack on the inhibitor.", "known_errors": "Such calculations failed our test of whether they predict a measured selectivity. A kinetic rule, which we fixed beforehand, turned their energies into a call of growth on one surface, on the other, or with no selectivity. It was right for 22 of 50 published cases (44%), where always saying “no selectivity” is right for 25. Of the 25 selective cases it got 6 and had 3 backwards, and it called 9 of the other 25 selective. Where all the functionals agreed it was right for 19 of 38. On 24 further cases it got 11, as does that same guess. This tests the slabs, the energies and that rule together, and says nothing of any one energy's accuracy. The simpler comparisons of rates that are given here weren't tested themselves, and neither they nor the methods' agreement should be read as a forecast of whether or where a film grows. Each surface is one small, ideal patch, which is taken to stay as it is. A rate is that of the most reactive site that was found, however scarce, so a face with few such sites can seem as reactive as one with many. Steps, grain boundaries, dirt, later reactions, the precursor's decomposition in the gas and the growth of nuclei are left out, so a ratio of first steps' rates isn't a film's selectivity. This method's transition states missed our check against measurements: r²SCAN+rVV10 put 18 of 19, mostly of small molecules on silicon and metals, lower against the gas than experiments do, and was off by 0.38 eV on average (76% of their mean size, or 3.7 decades in a rate at 250 °C), and rev-vdW-DF2 by 0.30 eV (59%). A second check judged r²SCAN+rVV10's mean errors by pass marks that we fixed beforehand. Its measurements are mostly of small molecules, and its desorptions mostly of weakly bound ones, near 200 K. The 55 free-energy barriers to desorption from metals were 22% off, mostly too high, which passes, but is no better than guessing one value for all (rev-vdW-DF2 was 30% off, mostly too low, and misses). Without Au and Ag r²SCAN+rVV10's error is 32%, which would miss. The 31 on bare oxides and graphite were 18% off, which passes (rev-vdW-DF2 was 29% off, and misses). The 20 prefactors of desorption were 1.5 decades off, mostly too high, which only just passes, but is no better than guessing one value for all. The 16 free-energy barriers to a first reaction on metals were 26% off, mostly too low, which misses (rev-vdW-DF2 was 26% off, mostly too low, and misses). The 14 free-energy barriers to a layer's decomposition on metals were 51% off, mostly too high, which misses, and is no better than guessing one value for all (rev-vdW-DF2 was 50% off, and misses). The worst was four times too high, in a perfect layer that left its fragments no free site, and 3 more layers gave no value. The 10 chances that a precursor reacts at a collision were 4.2 decades off, too high in 8, which misses, and is no better than guessing one value for all (rev-vdW-DF2 was 4.0 decades off, too high in 8, and misses). About half of those references are our estimates from the dose that saturates a face, whereas the calculation is for its best site. The 12 chances that H₂ or CH₄ reacts at a collision with a metal were 1.6 decades off, too high in 12, which passes (rev-vdW-DF2 was 1.0 decades off, too high in 10, and passes). The 43 full layers' densities were 27% off, which misses. On metals the outcome was right for 42 of 43 molecules that react on heating, and 18 of 27 that leave whole, which misses. Another 5 of its slowest cases hadn't ended. No rate was checked for a precursor of Mo, Ru or Hf, on a native oxide, or for any precursor on a layer. The SiO₂ slab isn't in its lowest form. The values here count from the slab as it was prepared, unless they say otherwise.", "definitions": "Energies are electronic ones, in eV, with no zero-point term. A binding energy, a top and a reaction energy count from the surface and the molecule apart, and are negative where they lie lower. A reaction's top is its highest saddle, or what stands in for one, and its products may lie higher still. Its barrier is that top above the whole molecule's bound state, as it's given. No barrier was searched between that state and the gas or a path's start, so the desorption barrier is taken as the binding's size. A reaction's values are those of the site where its path was followed, and its product may lie lower at another. A table of the fastest reaction's rates takes each method's own fastest at each temperature. But on a layer each reaction's way in from the gas was followed too, and gives the top where it's the harder step. A layer's loss counts from the intact layer, with any co-reactant apart. It's that of one of the better-held molecules, so a weaker one may go sooner, and the last ones later. A method that has no value for it is given r²SCAN+rVV10's in the fates. Those and the uptakes are a freshly dosed layer's, before any co-reactant. A star marks what is bound to the surface, and ·H a molecule or ligand that has taken up a hydrogen.", "rates": {"about": "Rates are by transition-state theory, from each named method's energies on r²SCAN+rVV10's structures, with a value for each temperature. The spread is the range of the methods' logarithms. rev-vdW-DF2 and optB88-vdW are close kin, so their agreement shows little. Gases are ideal, with their translation, rigid rotation, symmetry number and spin. Calculated vibrations are r²SCAN+rVV10's harmonic ones, of the whole molecule and of the surface's light atoms that it engages. A small imaginary one counts as real, and any under 50 cm⁻¹ is raised to that. Vibrations from the clean face are r²SCAN+rVV10's harmonic ones for the same sort of state without the inhibitor, so they leave out any entropy that crowding takes. Estimated vibrations come from a rule of ours, which turns a gas's rigid motions into soft vibrations and is fitted to calculated ones, so their prefactors are only typical ones. On 919 calculated states, most of them outside that fit, it misses the free energy's thermal part by 12% on average (about 13-fold in a rate at 280 °C), and by far more with bulky ligands, so it's shifted to match a like calculated state where there is one. Every site is taken to cover 0.2 nm², to match the calculated one, to ignore its neighbours and to trap each molecule that strikes it while it's empty. Desorption follows from that by detailed balance. “At once” marks a constant over kT/h, about 10¹³ s⁻¹, where this theory fails and no spread is given. A reaction's rate is how fast an unreacted site is converted for good, if that were its only reaction. A product can fall back until its by-product leaves, or until a further step uses it up, which is assumed to take a second. Only the time that a site spends unreacted is counted, so a rate can exceed that step's. A layer's group that leaves as a molecule counts as lost only once it's in the gas. An H atom that splits off an arriving molecule on a metal is assumed not to return. The rate includes the wait for a molecule, so it can't exceed the collisions, and methods that all reach that limit may still differ on the barrier. Tunnelling, other conformers and a weakly bound molecule's free gliding are left out, so the spread isn't the whole error. These are single steps on an ideal face, and not rates of growth.", "celsius": [250, 400, 550], "pressures_Pa": {"precursor": 10, "inhibitor": 100, "co-reactant": 100}}, "surfaces": {"W(110)": {"is": "bare W(110)", "work_function_eV": {"r²SCAN+rVV10": 4.99}}, "SiO₂": {"is": "amorphous SiO₂ with 4.1 OH per nm²", "note": "This is one patch of 1.5 nm² of one glass, whose sites differ from each other and from other patches'. It has strained small rings, and hollows about 5 Å deep.", "slab's_band_edges_from_the_vacuum_eV": {"r²SCAN+rVV10": {"highest_filled": -8.15, "lowest_empty": -1.93}, "HSE06-D3(BJ)": {"highest_filled": -9.09, "lowest_empty": -1.75}}}}, "precursor_on_the_clean_surfaces": {"W(110)": {"doubts": ["Some of these results are doubtful; see the notes after them."], "whole_molecule": {"held_by": "3 bonds between its F and the face's W and 3 bonds between its W and the face's W", "shortest_distances_Å": {"its F to the face's W": 2.09, "its W to the face's W": 2.84}, "its_most_stretched_bond": "W–F, by 12%", "bader_charge_of_the_bound_molecule_e": -1.28, "binding_energy_eV": {"r²SCAN+rVV10": -2.19, "rev-vdW-DF2": -1.66, "optB88-vdW": -1.75, "spread": "0.53 eV (24%)"}, "vibrations": "calculated", "desorption": {"log10_prefactor_per_second_at_400_C": 16.7, "log10_rate_constant_per_second": {"r²SCAN+rVV10": [-3.2, 1.3, 4.1], "rev-vdW-DF2": [2.0, 5.3, 7.4], "optB88-vdW": [1.1, 4.6, 6.8], "spread": [5.2, 4.0, 3.3]}}}, "fastest_reaction_by_r²SCAN+rVV10_at_400_C": {"equation": "WF₆ → WF₅* + F* (one of its paths)", "sort": "scission of its W–F bond", "lengths_at_its_top_Å": {"W–F, parting": 2.1}, "bader_charge_of_the_gas's_atoms_at_its_end_e": -2.07, "vibrations": "calculated", "log10_prefactor_per_second_at_400_C": 12.3}, "other_reactions": [{"equation": "WF₆ → WF₅* + F* (one of its paths)", "notes_on_the_results": {"doubts": ["At 400 °C its product mostly falls back."]}}], "notes_on_the_results": {"doubts": ["The search for poses also met a reacted state (WF₆ → WF₄* + F* + F*) at about -4.1 eV in r²SCAN+rVV10, below the bound molecule and every product on the surface that is given. No path to it is given, so the molecule may be held more firmly than these values and rates suggest."]}}, "SiO₂": {"cell": "1.45 nm², 101 atoms before the gas, 1×1 k-points and 570 eV", "whole_molecule": {"held_by": "1 hydrogen bond between its F and the face's H", "shortest_distances_Å": {"its F to the face's H": 2.2}, "bader_charge_of_the_bound_molecule_e": -0.03, "binding_energy_eV": {"r²SCAN+rVV10": -0.57, "rev-vdW-DF2": -0.43, "optB88-vdW": -0.65, "HSE06-D3(BJ)": -0.63, "ωB97M-V": -0.55, "spread": "0.22 eV (39%)"}, "vibrations": "calculated", "desorption": {"log10_prefactor_per_second_at_400_C": 15.4, "log10_rate_constant_per_second": {"r²SCAN+rVV10": [11.3, 12.2, 12.8], "rev-vdW-DF2": [12.6, "at once", "at once"], "optB88-vdW": [10.4, 11.6, 12.2], "HSE06-D3(BJ)": [10.6, 11.7, 12.4], "ωB97M-V": [11.5, 12.4, 12.9], "spread": [2.2, null, null]}}}, "fastest_reaction_by_r²SCAN+rVV10_at_400_C": {"equation": "O–H* + WF₆ → O–WF₅* + HF", "sort": "exchange of its F with the face's O–H", "lengths_at_its_top_Å": {"O–H, parting": 1.03, "H–F, forming": 1.39, "W–O, forming": 2.04}, "reaction_energy_with_the_by_product_in_the_gas_eV": {"r²SCAN+rVV10": 0.13, "rev-vdW-DF2": 0.19, "optB88-vdW": 0.09, "HSE06-D3(BJ)": 0.04, "ωB97M-V": 0.08, "spread": "0.15 eV (115%)"}, "the_same_with_the_product_settled_to_a_lower_form_which_the_rates_do_not_use_eV": {"r²SCAN+rVV10": 0.02, "rev-vdW-DF2": 0.12, "optB88-vdW": 0.0, "HSE06-D3(BJ)": -0.03, "ωB97M-V": -0.05, "spread": "0.17 eV"}, "desorption_barrier_of_the_by_product_eV": {"r²SCAN+rVV10": 0.49, "rev-vdW-DF2": 0.43, "optB88-vdW": 0.45, "HSE06-D3(BJ)": 0.42, "ωB97M-V": 0.4, "spread": "0.09 eV (18%)"}, "vibrations": "calculated", "log10_prefactor_per_second_at_400_C": 10.5}, "other_reactions": [{"equation": "WF₆ → WF₅* + F*, opening one of the face's Si–O bonds", "notes_on_the_results": {"doubts": ["At 400 °C its product mostly falls back."]}}]}}, "inhibitor_on_the_clean_surfaces": {"W(110)": {"doubts": ["Some of these results are doubtful; see the notes after them."], "whole_molecule": {"held_by": "1 bond between its C and the face's W and 3 bonds between its O and the face's W", "shortest_distances_Å": {"its C to the face's W": 2.2, "its O to the face's W": 2.11}, "its_most_stretched_bond": "C–O, by 21%", "bader_charge_of_the_bound_molecule_e": -1.06, "binding_energy_eV": {"r²SCAN+rVV10": -2.12, "rev-vdW-DF2": -1.82, "optB88-vdW": -1.83, "spread": "0.30 eV (14%)"}, "vibrations": "calculated", "desorption": {"log10_prefactor_per_second_at_400_C": 18.6, "log10_rate_constant_per_second": {"r²SCAN+rVV10": [-1.2, 3.3, 6.0], "rev-vdW-DF2": [1.7, 5.5, 7.9], "optB88-vdW": [1.6, 5.4, 7.8], "spread": [2.9, 2.2, 1.9]}}}, "fastest_reaction_by_r²SCAN+rVV10_at_400_C": {"equation": "AcOH → OAc* + H*, by O–H scission", "sort": "scission of its O–H bond", "lengths_at_its_top_Å": {"O–H, parting": 1.28}, "bader_charge_of_the_gas's_atoms_at_its_end_e": -1.18, "reaction_energy_eV": {"r²SCAN+rVV10": -3.07, "rev-vdW-DF2": -2.72, "optB88-vdW": -2.76, "spread": "0.35 eV (11%)"}, "vibrations": "calculated and estimated", "log10_prefactor_per_second_at_400_C": 15.2}, "other_reactions": [{"equation": "AcOH → C₂H₃O₂* + H*, by C–H scission", "doubts": ["Some of these results are doubtful; see the notes after them."], "r²SCAN+rVV10": {"reaction_energy_eV": -2.24}, "notes_on_the_results": {"doubts": ["Its reaction energy is that of a lower form of the product, to which no way was calculated."]}}], "notes_on_the_results": {"doubts": ["The bound molecule has a bond far longer than in the gas (C–O, by 21%), so it's only loosely called whole."]}}, "SiO₂": {"cell": "1.45 nm², 101 atoms before the gas, 1×1 k-points and 540 eV", "whole_molecule": {"held_by": "2 hydrogen bonds between its O and the face's H and 1 hydrogen bond between its H and the face's O", "shortest_distances_Å": {"its O to the face's H": 1.74, "its H to the face's O": 1.82}, "bader_charge_of_the_bound_molecule_e": 0.03, "binding_energy_eV": {"r²SCAN+rVV10": -1.1, "rev-vdW-DF2": -1.05, "optB88-vdW": -1.18, "HSE06-D3(BJ)": -1.12, "ωB97M-V": -1.06, "spread": "0.13 eV (12%)"}, "vibrations": "calculated", "desorption": {"log10_prefactor_per_second_at_400_C": 17.6, "log10_rate_constant_per_second": {"r²SCAN+rVV10": [8.2, 10.3, 11.6], "rev-vdW-DF2": [8.7, 10.7, 11.9], "optB88-vdW": [7.4, 9.7, 11.1], "HSE06-D3(BJ)": [8.0, 10.2, 11.5], "ωB97M-V": [8.6, 10.6, 11.8], "spread": [1.3, 1.0, 0.8]}}}, "fastest_reaction_by_r²SCAN+rVV10_at_400_C": {"equation": "OH* + AcOH → OAc* + H₂O", "sort": "condensation of its O–H with the face's O–H group", "lengths_at_its_top_Å": {"O–H, parting": 1.17, "Si–O, parting": 1.78, "H–O, forming": 1.22, "Si–O, forming": 1.84}, "reaction_energy_with_the_by_product_in_the_gas_eV": {"r²SCAN+rVV10": 0.02, "rev-vdW-DF2": 0.08, "optB88-vdW": -0.01, "HSE06-D3(BJ)": 0.03, "ωB97M-V": -0.02, "spread": "0.10 eV"}, "the_same_with_the_product_settled_to_a_lower_form_which_the_rates_do_not_use_eV": {"r²SCAN+rVV10": -0.14, "rev-vdW-DF2": -0.14, "optB88-vdW": -0.2, "HSE06-D3(BJ)": -0.17, "ωB97M-V": -0.16, "spread": "0.06 eV (43%)"}, "desorption_barrier_of_the_by_product_eV": {"r²SCAN+rVV10": 0.55, "rev-vdW-DF2": 0.53, "optB88-vdW": 0.59, "HSE06-D3(BJ)": 0.54, "ωB97M-V": 0.48, "spread": "0.11 eV (20%)"}, "vibrations": "calculated", "log10_prefactor_per_second_at_400_C": 12.3}, "other_reactions": [{"equation": "AcOH → OAc* + H*, by O–H scission, opening one of the face's Si–O bonds", "doubts": ["Its top is the highest structure on the lowest way through all that DFT's search calculated, and may be no true saddle.", "Some of these results are doubtful; see the notes after them."], "r²SCAN+rVV10": {"reaction_energy_eV": -0.92}, "notes_on_the_results": {"doubts": ["At 400 °C its product mostly falls back.", "Its top has no imaginary vibration among the atoms that were moved, so it's very flat, or needs more of the face to move."]}}]}}, "inhibitor_layers": {"W(110)": {"molecules_in_the_cell": 11, "molecules_per_nm2": 7.4, "height_Å": 4.7, "bonds_to_the_face": {"O–W": {"for_each_molecule": 1.9, "mean_Å": 2.08}}, "share_of_the_face_hidden_from_above": 0.98, "widest_opening_from_above_Å": 0.5, "widest_opening_with_one_missing_Å": 0.9, "energy_of_adding_the_first_eV": {"r²SCAN+rVV10": -2.27, "rev-vdW-DF2": -2.1, "optB88-vdW": -2.2, "spread": "0.17 eV (7%)"}, "loss_by_heat": {"equation": "C₂H₃O₂* → C₂H₃O* + O*", "doubts": ["An acid's layer on a metal may also decompose by C–H scission, which wasn't searched, and so may go far sooner than this.", "Some of these results are doubtful; see the notes after them."], "reaction_energy_eV": {"r²SCAN+rVV10": 2.0, "rev-vdW-DF2": 1.94, "optB88-vdW": 1.96, "spread": "0.06 eV (3%)"}, "vibrations": "calculated and estimated", "log10_rate_of_crossing_its_top_per_molecule_per_second": {"r²SCAN+rVV10": [-7.5, -2.8, 0.1], "rev-vdW-DF2": [-6.8, -2.3, 0.6], "optB88-vdW": [-7.2, -2.6, 0.3], "spread": [0.7, 0.5, 0.5]}, "notes_on_the_results": {"doubts": ["By r²SCAN+rVV10 at 400 °C its product mostly falls back, so its rate of crossing is an upper limit on its decomposing by this path.", "In C₂H₃O₂* → C₂H₃O* + O* nothing was followed to the gas. Its products lie where the path ended, which may be far above their lowest places. So the molecule may decompose nearly as fast as it crosses that top.", "The layer is crowded, in that its weakest molecule gains 1.5 eV less than a lone one in r²SCAN+rVV10. Any one molecule's loss can relieve that, so a fast loss may only thin the layer."]}}, "loss_by_H₂": {"equation": "C₂H₃O₂* + H₂ → AcOH + H*", "doubts": ["Some of these results are doubtful; see the notes after them."], "reaction_energy_with_the_by_product_in_the_gas_eV": {"r²SCAN+rVV10": 1.76, "rev-vdW-DF2": 1.6, "optB88-vdW": 1.8, "spread": "0.20 eV (11%)"}, "vibrations": "calculated", "log10_rate_per_molecule_per_second": {"r²SCAN+rVV10": [-12.2, -8.5, -6.2], "rev-vdW-DF2": [-12.7, -8.9, -6.5], "optB88-vdW": [-13.0, -9.2, -6.7], "spread": [0.8, 0.7, 0.5]}, "notes_on_the_results": {"doubts": ["The layer is crowded, in that its weakest molecule gains 1.5 eV less than a lone one in r²SCAN+rVV10. Any one molecule's loss can relieve that, so a fast loss may only thin the layer."]}}}, "SiO₂": {"form": "a layer of C₂H₃O₂ from AcOH, held by O–Si bonds, in place of some of the face's OH (AcOH + OH* → C₂H₃O₂* + H₂O)", "molecules_in_the_cell": 5, "molecules_per_nm2": 3.4, "height_Å": 2.2, "bonds_to_the_face": {"O–Si": {"for_each_molecule": 1.0, "mean_Å": 1.65}}, "hydrogen_bonds": {"the face's O–H to its O": {"for_each_molecule": 0.2, "mean_Å": 1.73}}, "share_of_the_face_hidden_from_above": 0.6, "widest_opening_from_above_Å": 4.5, "widest_opening_with_one_missing_Å": 7.0, "face's_protons_left_in_the_cell": {"O–H": 1}, "energy_of_adding_the_first_eV": {"r²SCAN+rVV10": -0.14, "rev-vdW-DF2": -0.14, "optB88-vdW": -0.2, "HSE06-D3(BJ)": -0.17, "ωB97M-V": -0.16, "spread": "0.06 eV (43%)"}, "loss_by_heat": {"equation": "C₂H₃O₂* + H* → AcOH", "doubts": ["Some of these results are doubtful; see the notes after them."], "reaction_energy_with_the_by_product_in_the_gas_eV": {"r²SCAN+rVV10": 1.58, "rev-vdW-DF2": 1.35, "optB88-vdW": 1.54, "HSE06-D3(BJ)": 1.57, "ωB97M-V": 1.6, "spread": "0.25 eV (16%)"}, "vibrations": "calculated", "log10_rate_per_molecule_per_second": {"r²SCAN+rVV10": [3.3, 5.9, 7.3], "rev-vdW-DF2": [4.8, 6.9, 8.1], "optB88-vdW": [3.9, 6.5, 7.9], "HSE06-D3(BJ)": [2.8, 5.3, 6.8], "ωB97M-V": [3.3, 5.8, 7.3], "spread": [2.0, 1.6, 1.3]}, "notes_on_the_results": {"doubts": ["The step C₂H₃O₂* + H* → AcOH uses up a cell's 1 remaining acidic H, so by itself it can take at most 1 of its 5 molecules, and only thins the layer.", "The layer is crowded, in that its weakest molecule gains 0.3 eV less than a lone one in r²SCAN+rVV10. Any one molecule's loss can relieve that, so a fast loss may only thin the layer."]}}, "loss_by_H₂": {"equation": "C₂H₃O₂* + H₂ → AcOH + H*", "doubts": ["Some of these results are doubtful; see the notes after them."], "reaction_energy_with_the_by_product_in_the_gas_eV": {"r²SCAN+rVV10": 1.15, "rev-vdW-DF2": 1.04, "optB88-vdW": 1.22, "HSE06-D3(BJ)": 1.04, "ωB97M-V": 1.14, "spread": "0.18 eV (16%)"}, "vibrations": "calculated", "log10_rate_per_molecule_per_second": {"r²SCAN+rVV10": [-12.8, -9.3, -7.0], "rev-vdW-DF2": [-12.8, -9.2, -7.0], "optB88-vdW": [-13.4, -9.7, -7.4], "HSE06-D3(BJ)": [-13.0, -9.4, -7.1], "ωB97M-V": [-14.5, -10.6, -8.1], "spread": [1.7, 1.4, 1.1]}, "notes_on_the_results": {"doubts": ["The layer is crowded, in that its weakest molecule gains 0.3 eV less than a lone one in r²SCAN+rVV10. Any one molecule's loss can relieve that, so a fast loss may only thin the layer."]}}}}, "precursor_on_a_full_layer": {"W(110)": {"note": "These take the layer as given, though r²SCAN+rVV10 doesn't show it to stay at 550 °C.", "doubts": ["Some of these results are doubtful; see the notes after them."], "not_searched": ["The clean face's reaction WF₆ → WF₅* + F* wasn't searched here."], "whole_molecule": {"held_by": "the charge that it has traded with the surface, with no bond or hydrogen bond, going by distances", "shortest_distances_Å": {"its F to an inhibitor's H": 2.25}, "height_of_its_W_above_the_undisturbed_layer's_highest_heavy_atom_Å": 3.4, "bader_charge_of_the_bound_molecule_e": -0.58, "binding_energy_eV": {"rev-vdW-DF2": -0.88, "optB88-vdW": -1.04}, "vibrations": "estimated", "desorption": {"log10_prefactor_per_second_at_400_C": 15.5, "log10_rate_constant_per_second": {"r²SCAN+rVV10": [7.3, 9.1, 10.3], "rev-vdW-DF2": [8.4, 10.0, 11.0], "optB88-vdW": [6.9, 8.8, 10.0], "spread": [1.5, 1.2, 1.0]}}}, "other_reactions": [{"equation": "[C₂H₃O₂]* + WF₆ → F* + [C₂H₃O₂]WF₅*, where the inhibitor's group is in square brackets", "doubts": ["Its way in between the inhibitors wasn't followed all the way from the gas, and may have a higher point.", "Some of these results are doubtful; see the notes after them."], "notes_on_the_results": {"doubts": ["The single point of the reaction's top lies 0.06 eV below the run that made its structure, so the two are probably in different electronic states."]}}], "notes_on_the_results": {"doubts": ["The bound precursor is partly or wholly an ion, with no bond to the face or the layer. Such ions repel, so this binding holds only for about one to a cell, and doesn't show that they would fill the sites. No hybrid checked that transfer of charge, which semilocal functionals tend to overstate."]}}, "SiO₂": {"note": "These take the layer as given, though r²SCAN+rVV10 doesn't show it to stay at 250 or 400 or 550 °C.", "cell": "1.45 nm², with 126 atoms in the slab and its layer, 1×1 k-points and a cutoff of 570 eV", "whole_molecule": {"held_by": "no bond or hydrogen bond, going by distances", "shortest_distances_Å": {"its F to the face's Si": 3.24}, "height_of_its_W_above_the_undisturbed_layer's_highest_heavy_atom_Å": -0.2, "bader_charge_of_the_bound_molecule_e": -0.02, "binding_energy_eV": {"r²SCAN+rVV10": -0.45, "rev-vdW-DF2": -0.32, "optB88-vdW": -0.51, "HSE06-D3(BJ)": -0.46, "ωB97M-V": -0.43, "spread": "0.19 eV (42%)"}, "vibrations": "estimated", "desorption": {"log10_rate_constant_per_second": {"r²SCAN+rVV10": [12.5, "at once", "at once"], "rev-vdW-DF2": ["at once", "at once", "at once"], "optB88-vdW": [11.9, 12.8, "at once"], "HSE06-D3(BJ)": [12.5, "at once", "at once"], "ωB97M-V": [12.7, "at once", "at once"]}}}, "fastest_reaction_by_r²SCAN+rVV10_at_400_C": {"equation": "[C₂H₃O₂]* + WF₆ → F* + [C₂H₃O₂]WF₅, where the inhibitor's group is in square brackets", "doubts": ["Some of these results are doubtful; see the notes after them."], "sort": "an attack at the O that anchors the inhibitor, with a ligand going to the face's Si", "lengths_at_its_top_Å": {"W–F, parting": 2.07, "O–Si, parting": 1.84, "W–O, forming": 2.21, "F–Si, forming": 1.92}, "reaction_energy_with_the_by_product_in_the_gas_eV": {"r²SCAN+rVV10": -0.06, "rev-vdW-DF2": 0.05, "optB88-vdW": 0.18, "HSE06-D3(BJ)": 0.07, "ωB97M-V": 0.06, "spread": "0.24 eV"}, "desorption_barrier_of_the_by_product_eV": {"r²SCAN+rVV10": 1.03, "rev-vdW-DF2": 0.88, "optB88-vdW": 1.22, "HSE06-D3(BJ)": 1.04, "ωB97M-V": 1.07, "spread": "0.34 eV (33%)"}, "vibrations": "estimated", "log10_prefactor_per_second_at_400_C": 10.6, "notes_on_the_results": {"doubts": ["Its saddle wasn't followed down to the reactants and the products.", "Its saddle is so flat that the precursor's and the reacting atoms' vibrations show no unstable mode, so it may be only a shoulder."]}}, "other_reactions": [{"equation": "O–H* + WF₆ → O–WF₅* + HF", "r²SCAN+rVV10": {"reaction_energy_with_the_by_product_in_the_gas_eV": 0.91}}, {"equation": "WF₆ → WF₅* + F*", "doubts": ["Some of these results are doubtful; see the notes after them."], "notes_on_the_results": {"doubts": ["At 400 °C its product mostly falls back.", "Other bonds changed too, or an inhibitor was pushed up, and the energies include that."]}}]}}, "precursor_on_a_layer_with_one_molecule_missing": {"W(110)": {"note": "These take the layer as given, though r²SCAN+rVV10 doesn't show it to stay at 550 °C.", "doubts": ["Some of these results are doubtful; see the notes after them."], "not_searched": ["The clean face's reaction WF₆ → WF₅* + F* wasn't searched here."], "whole_molecule": {"held_by": "the charge that it has traded with the surface, with no bond or hydrogen bond, going by distances", "shortest_distances_Å": {"its F to an inhibitor's H": 2.29}, "height_of_its_W_above_the_undisturbed_layer's_highest_heavy_atom_Å": 3.3, "bader_charge_of_the_bound_molecule_e": -0.62, "binding_energy_eV": {"r²SCAN+rVV10": -1.12, "optB88-vdW": -1.14}, "vibrations": "estimated", "desorption": {"log10_prefactor_per_second_at_400_C": 15.5, "log10_rate_constant_per_second": {"r²SCAN+rVV10": [6.1, 8.2, 9.5], "rev-vdW-DF2": [7.3, 9.1, 10.3], "optB88-vdW": [5.9, 8.0, 9.4], "spread": [1.4, 1.1, 0.9]}}}, "other_reactions": [{"equation": "[C₂H₃O₂]* + WF₆ → F* + [C₂H₃O₂]WF₅*, where the inhibitor's group is in square brackets", "doubts": ["Its way in between the inhibitors wasn't followed all the way from the gas, and may have a higher point.", "Some of these results are doubtful; see the notes after them."], "r²SCAN+rVV10": {"reaction_energy_eV": -0.14}, "notes_on_the_results": {"doubts": ["Its saddle wasn't followed down to the reactants and the products."]}}], "notes_on_the_results": {"doubts": ["The bound precursor is partly or wholly an ion, with no bond to the face or the layer. Such ions repel, so this binding holds only for about one to a cell, and doesn't show that they would fill the sites. No hybrid checked that transfer of charge, which semilocal functionals tend to overstate."]}}, "SiO₂": {"note": "These take the layer as given, though r²SCAN+rVV10 doesn't show it to stay at 250 or 400 or 550 °C.", "cell": "1.45 nm², with 121 atoms in the slab and its layer, 1×1 k-points and a cutoff of 570 eV", "whole_molecule": {"held_by": "no bond or hydrogen bond, going by distances", "shortest_distances_Å": {"its F to the face's Si": 3.1}, "height_of_its_W_above_the_undisturbed_layer's_highest_heavy_atom_Å": -2.0, "bader_charge_of_the_bound_molecule_e": -0.04, "binding_energy_eV": {"r²SCAN+rVV10": -0.4, "rev-vdW-DF2": -0.25, "optB88-vdW": -0.52, "HSE06-D3(BJ)": -0.42, "ωB97M-V": -0.38, "spread": "0.27 eV (68%)"}, "vibrations": "estimated", "desorption": {"log10_rate_constant_per_second": {"r²SCAN+rVV10": [13.0, "at once", "at once"], "rev-vdW-DF2": ["at once", "at once", "at once"], "optB88-vdW": [11.8, 12.6, 13.1], "HSE06-D3(BJ)": [12.8, "at once", "at once"], "ωB97M-V": ["at once", "at once", "at once"]}}}, "fastest_reaction_by_r²SCAN+rVV10_at_400_C": {"equation": "O–H* + WF₆ → O–WF₅* + HF", "sort": "exchange of its F with the face's O–H", "lengths_at_its_top_Å": {"O–H, parting": 1.32, "H–F, forming": 1.07, "W–O, forming": 2.03}, "reaction_energy_with_the_by_product_in_the_gas_eV": {"r²SCAN+rVV10": -0.02, "rev-vdW-DF2": 0.03, "optB88-vdW": -0.12, "HSE06-D3(BJ)": -0.2, "ωB97M-V": -0.06, "spread": "0.23 eV"}, "desorption_barrier_of_the_by_product_eV": {"r²SCAN+rVV10": 0.46, "rev-vdW-DF2": 0.41, "optB88-vdW": 0.44, "HSE06-D3(BJ)": 0.41, "ωB97M-V": 0.41, "spread": "0.05 eV (11%)"}, "vibrations": "calculated and from the clean face and estimated", "log10_prefactor_per_second_at_400_C": 11.9}, "other_reactions": [{"equation": "WF₆ → WF₅* + F*", "doubts": ["Some of these results are doubtful; see the notes after them."], "r²SCAN+rVV10": {"reaction_energy_eV": -0.14}, "notes_on_the_results": {"doubts": ["At 400 °C its product mostly falls back.", "Other bonds changed too, or an inhibitor was pushed up, and the energies include that."]}}, {"equation": "[C₂H₃O₂]* + WF₆ → F* + [C₂H₃O₂]WF₅, where the inhibitor's group is in square brackets", "doubts": ["Some of these results are doubtful; see the notes after them."], "r²SCAN+rVV10": {"reaction_energy_with_the_by_product_in_the_gas_eV": -0.07}, "notes_on_the_results": {"doubts": ["Its saddle wasn't followed down to the reactants and the products."]}}]}}, "comparison": {"about": "These are calculated steps on ideal slabs, and no forecast of whether or where a film grows, even where the methods agree. A rule that we built on such steps called 22 of 50 published cases of selective deposition rightly (44%), where always saying “no selectivity” gets 25. What follows comes from the same states as the rates above. The precursor's uptake is how often an empty site gains it for at least a second. Where the bound molecule stays that long, every collision is assumed to count, less any that a calculated saddle before that state turns back. Otherwise it's the collisions times the chance of its likeliest reaction that leaves its central atom there. It has a range where a product can fall back or carry that atom off, or where the whole molecule, if it ignored its neighbours, would fill most sites but leaves within a second, as the further step that uses that state up takes a second or no time. Where r²SCAN+rVV10 has a by-product leave within that second, its calculated exit is the further step, and gives no range. By our own criterion the inhibitor stays where a lone molecule takes the layer's form within 100 s at 100 Pa, and then can't return to the gas within a second. A form that loses an H to a metal, or an acidic one to a bare metallic nitride's N or a metal's adsorbed O (whose hop to the metal is assumed), stays instead unless it's over 0.2 eV uphill in free energy, with that H adsorbed or gone as H₂ at 0.1 Pa, and always where we lack the H's energy. The layer is then taken to be complete, unless heat removes one of its molecules, or takes one over the top of a scission on a metal (other than a β hydrogen's), within a second, which may only thin it, and the precursor then has no rate. Nor has it where a form that wouldn't last crosses such a top, or loses one of two fragments other than H, sooner than it returns to the gas. Otherwise, where no form stays the surface is taken to be clean, though a few molecules may still break there, and where only another form does, whose layer wasn't calculated, the precursor has no rate. A layer is full by our own cut-off on what a further molecule gains, and a missing molecule's site is as it was before the inhibitor came. Further bonds, cross-links and reactions of a molecule's leftover ligands are left out, and only a few sorts of loss were searched. A form that has given off a by-product is assumed not to return, though on a hydroxylated oxide it might, by taking a neighbouring OH's proton.", "the_inhibitor's_fate": {"W(110)": {"note": "These leave out a possible way of decomposing, which wasn't searched.", "r²SCAN+rVV10": ["stays", "stays", "may decompose"], "rev-vdW-DF2": ["stays", "stays but may not fill its layer", "may decompose"], "optB88-vdW": ["stays", "stays but may not fill its layer", "may decompose"]}, "SiO₂": {"r²SCAN+rVV10": ["is thinned by heat", "is thinned by heat", "is thinned by heat"], "rev-vdW-DF2": ["is thinned by heat", "is thinned by heat", "is thinned by heat"], "optB88-vdW": ["is thinned by heat", "is thinned by heat", "is thinned by heat"], "HSE06-D3(BJ)": ["is thinned by heat", "is thinned by heat", "is thinned by heat"], "ωB97M-V": ["is thinned by heat", "is thinned by heat", "is thinned by heat"]}}, "log10_of_the_precursor's_uptake_on_W(110)_over_that_on_SiO₂": {"without the inhibitor": {"r²SCAN+rVV10": [4.8, 4.9, 4.8], "rev-vdW-DF2": [7.2, 6.7, 6.3], "optB88-vdW": [6.3, 6.0, 5.8], "spread": [2.4, 1.8, 1.5]}}, "at_400_C": {"the inhibitor": "By r²SCAN+rVV10, on W(110) the inhibitor stays, and on SiO₂ it is thinned by heat. On W(110) heat breaks up a better-held molecule of the layer in very roughly 10^3 s (C₂H₃O₂* → C₂H₃O* + O*, +2.0 eV), though its fragments lie so high, where its path ended, that they would nearly always rejoin. What that leaves can differ from the calculated gap. On W(110) the layer may decompose far sooner than calculated, by a scission that wasn't searched. On SiO₂ heat removes a better-held molecule of the layer in about 10^-6 s (C₂H₃O₂* + H* → AcOH, +1.6 eV), but that uses up the acidic H, and so only thins it. What that leaves can differ from the calculated gap. The film's own surface is like W(110), so in this model further doses of the inhibitor would fare on the film as they do there.", "without the inhibitor": "By r²SCAN+rVV10, on W(110) the precursor is taken up by reacting (WF₆ → WF₅* + F* (one of its paths)), at about 10^4 s⁻¹. On SiO₂ the precursor is taken up by reacting (O–H* + WF₆ → O–WF₅* + HF), at about 10^-1 s⁻¹. Its calculated uptake is at least tenfold faster on W(110) by all 3 methods."}}}